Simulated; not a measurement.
{"formula": "LaAg3Cl6", "space_group": "R-3", "property": "band gap", "method": {"name": "HSE06, without phonons or spin–orbit coupling, but for the values that name the coupling", "program": "dft"}, "notes": ["HSE06's band edges were sought on its k-mesh, at points where the ground state's bands lie at or near their edges, and where its own levels pointed to a narrower gap. So a place that symmetry doesn't fix is usually taken from those bands, and is only rough.", "Coordinates of k are in the reciprocal axes of the conventional cell."], "values": {"band_gap_eV": 4.54, "gap_type": "indirect", "valence_top_at": "near k = (0.44, −0.28, 0.22)", "conduction_bottom_at": "Γ", "least_direct_gap_eV": 4.61, "least_direct_gap_at": "Γ", "band_gap_with_spin_orbit_eV": 4.51}, "structure": {"cell": {"a": 6.768, "c": 19.72}, "sites": [["Ag", "3a", 0, 0, 0], ["Ag", "6c", 0, 0, 0.3182], ["La", "3b", 0, 0, 0.5], ["Cl", "18f", 0.0039, 0.3478, 0.2543]], "relaxed_in": "r²SCAN+rVV10", "starting_structure": "a calculated one from the Alexandria database"}, "ground_state": {"method": "r²SCAN+rVV10", "program": "dft", "energy_above_hull_meV_per_atom": 80, "band_gap_eV": 3.5, "magnetic_order": "none"}, "notes_on_the_results": {"notes": ["The gap with spin–orbit coupling is HSE06's, less the 0.03 eV that the coupling takes from the gap in r²SCAN on this structure.", "The remaining notes are on the crystal's structure and ground state.", "The crystal's relaxation began in space group P-1 with 10 atoms in the primitive cell, and ended within 0.03 Å of the higher symmetry of space group R-3."], "on_the_method": {"known_error": "In our tests on ten ionic halides to which it gave 4 to 6 eV, HSE06 was 1.1 to 2.6 eV narrower than the measured band gap."}}, "run_times": {"this_property": ["HSE06 single point with band energies (10 atoms, 3×3×3 k-mesh, bands at 16 k-points): 32 s on 16 vCPUs (Intel Xeon).", "r²SCAN single point (10 atoms, 48 k-points): 14 s on 4 vCPUs (Intel Xeon).", "r²SCAN single point (10 atoms, 168 k-points): 13 s on 16 vCPUs (Intel Xeon).", "r²SCAN single point with band energies, 2 runs (10 atoms, 48 k-points): 9 s (bands at 113 k-points) and 11 s (bands at 59 k-points) on 16 vCPUs (Intel Xeon).", "r²SCAN+SOC single point with band energies (10 atoms, 48 k-points, with a search for the band edges over many further k-points): 21 s on 16 vCPUs (Intel Xeon).", "Together these used 24 vCPU-minutes.", "Of these, the runs added for a study of the band edges with spin–orbit coupling (methods run: r²SCAN, r²SCAN+SOC) used 15 vCPU-minutes.", "A calculation may also rest on runs that weren't added for it."]}}